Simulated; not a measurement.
{"formula": "Ge2SeS", "space_group": "P2_1/m", "property": "a calculation that gave no result", "of": {"calculation": "a search for hops in a learned potential", "settings": {"ion": "S", "by": "interstitial"}}, "method": {"name": "a search for hops in a learned potential, for the crystal as relaxed in r²SCAN+rVV10", "program": "UPET 0.3.1, and the DFT code"}, "notes": ["The remaining notes are on the crystal's structure and ground state.", "The gap in r²SCAN+rVV10 is typically 20 to 30% too narrow, by our tests."], "caution": "Some of these results are doubtful; see the notes after them.", "structure": {"cell": {"a": 4.499, "b": 3.708, "c": 10.725, "beta": 90.54}, "sites": [["Ge", "2e", 0.1103, 0.25, 0.3669], ["Ge", "2e", 0.3631, 0.25, 0.8847], ["Se", "2e", 0.5082, 0.25, 0.6536], ["S", "2e", 0.9856, 0.25, 0.1462]], "relaxed_in": "r²SCAN+rVV10", "starting_structure": "an ordered model of a disordered alloy, made by putting other elements into a structure from the Materials Project or the Crystallography Open Database and relaxing it with the learned potential PET-OMat"}, "ground_state": {"method": "r²SCAN+rVV10", "program": "dft", "energy_above_hull_meV_per_atom": 30, "magnetic_order": "none"}, "notes_on_the_results": {"notes": ["No barrier is given for interstitial S, since the search in the learned potential failed to reach the saddle of a hop that may decide the barrier, and a second search, in PET-OMat, gave no sound path either. So DFT had no sound path to calculate. The search ran in the learned potential PET-MAD, in a supercell of 48 atoms that repeats every 9.0 Å, with the crystal's lattice held. The interstitial and its saddles were then relaxed again in a cell of 288 atoms (17.9 Å), whose energies are given. The potential has no notion of charge. The interstitial can rest in several forms. Form A is at (0.09, 0.75, 0.54), with 1 Ge at 2.10 Å, 2 more Ge at 2.70 Å and 3 Se at 2.91 to 3.07 Å. Form B, which is 0.12 eV higher, is at (0.44, 0.75, 0.03), with 1 Ge at 2.10 Å, 2 more Ge at 2.54 Å and 3 S at 2.84 to 3.15 Å. Form C, which is 0.24 eV higher, is at (0.26, 0.25, 0.58), with 1 Se at 2.19 Å and 3 Ge at 2.55 Å. Form D, which is 0.26 eV higher, is a pair of S atoms 2.03 Å apart that share one S site. Energies are counted from the interstitial's lowest form. The interstitial's lowest hops are one from form B to form D, in which 2 atoms move together, by 1.99 and 0.80 Å, with its saddle at 0.51 eV; one from form B to form B, of 4.50 Å along a, at 0.56 eV; one from form A to form A, of 2.22 Å, at 0.57 eV; one from form B to form D, in which 2 atoms move together, by 2.96 and 1.27 Å, at 0.64 eV; one from form A to form C, of 2.08 Å in the ac plane, at 0.70 eV. Of 31 candidate hops, 14 were followed to a saddle. As the potential relaxes them, without DFT, the hops that it followed to a saddle cross the crystal along a at 0.56 eV, which is at best an upper limit. That figure doesn't count as a value. Halfway along, and roughly relaxed by the potential in the smaller cell, one hop whose saddle wasn't reached lies at 0.27 eV. The search broke down there, so that is no result. Its band had its highest image at 7.65 eV when given up, which is no result either. The search was then repeated with PET-OMat as the potential. As the potential relaxes them, without DFT, the hops that it followed to a saddle cross the crystal along b at 0.42 eV, which is at best an upper limit. That figure doesn't count as a value. Halfway along, and roughly relaxed by the potential in the smaller cell, one hop whose saddle wasn't reached lies at 0.26 eV. The search broke down there, so that is no result. Its band had its highest image at 8.65 eV when given up, which is no result either. Every barrier, place, length and energy here, but the perfect crystal's, comes from structures that the learned potential relaxed and DFT didn't. Fixed settings of the search for hops, unless a run says otherwise: BFGS relaxes the defect's forms to 0.015 eV/Å or for 150 steps, whichever comes first. A band starts with 5 to 9 images between its ends, and has springs of 1 eV/Å² and the improved tangent. FIRE moves it to 0.3 eV/Å or for 25 steps, and then, with its top image climbing and looser limits for the others, to 0.04 eV/Å or for 80 steps. A band that passes a resting place is split there. A top image that hasn't settled is then moved on its own, by BFGS. A hop is given up if its ends relax to other places, if over 0.12 eV/Å is left on its top image, or if an atom jumps over 2.2 Å between images. In a larger cell BFGS relaxes each form and saddle to 0.01 eV/Å or for 110 steps, with a saddle kept from moving along its band. Any band still running 120 minutes into the search is stopped, and so is any relaxation at 180 minutes. Within one search, any second potential only recalculates the energies, with no atom moved, and its figures aren't given here.", "In hindsight, the atoms don't move in step in the hop whose moves are 1.99 and 0.80 Å, though they're said to move together. At the top of its path, at least one of them has under a third of the fastest one's pace, for the length of its move."]}, "run_times": {"this_calculation": ["The learned potential PET-MAD, relaxations and nudged elastic bands for an interstitial's hops (49 atoms, at least 14 paths, minima and saddles relaxed again with 289 atoms): 57 min on 16 vCPUs (Intel Xeon).", "The learned potential PET-OMat, relaxations and nudged elastic bands for an interstitial's hops (49 atoms, at least 16 paths, minima and saddles relaxed again with 289 atoms): 31 min on 16 vCPUs (AMD EPYC).", "Together these used 23 vCPU-hours."]}}